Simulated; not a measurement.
{"formula": "La5YMg4", "space_group": "P4/mmm", "property": "relaxed structure and formation energy", "method": {"name": "r²SCAN", "program": "dft", "known_error": "On alloys and other crystals with few anions or none in our tests, it missed measured formation enthalpies by 0.05 eV per atom and volumes by 1.5% on average. Its competing phases and elements may have used any of our builds. Put on one zero, their energies agreed within 0.13 meV per atom in nine of ten, but about one magnetic run in fifty ended in another state."}, "notes": ["A learned potential took the relaxation's first steps, and DFT finished it. No distortion of lower symmetry was looked for, except any that an order of spins or orbitals brings, so the crystal may be unstable against one.", "The hull is built from a list of measured and predicted phases of these elements, in the same method. Most of those were relaxed by a learned potential and then loosely by DFT, which in a few left the potential's cell as it was.", "In our tests the cohesive energies of 22 transition metals missed by 0.4 eV per atom on average, and a compound carries its elements' errors in proportion.", "The states at the Fermi level are averaged over about 0.1 eV.", "A label such as La1 counts that element's sites, in the structure's order.", "The formation energy is relative to double hcp La, hcp Y (ferromagnetic in r²SCAN, unlike the real metal; the moments lower that metal by about 40 meV per Y atom) and hcp Mg.", "Our list of phases has no other structure of this formula, so none was compared."], "caution": "Some of these results are doubtful; see the notes after them.", "values": {"formation_energy_eV_per_atom": -0.084, "energy_above_hull_meV_per_atom": 18, "cohesive_energy_eV_per_atom": 3.15, "band_gap_eV": 0.0, "states_at_fermi_level_per_eV_per_atom": 0.87, "unenhanced_sommerfeld_coefficient_mJ_per_K2_per_mol_of_atoms": 2.04, "density_g_per_cm3": 4.49, "volume_Å3_per_atom": 32.55, "magnetic_order": "ferromagnetic", "kind_of_order_is_decided_in_this_method": false, "net_moment_μB_per_formula_unit": 0.73, "dimensions_of_bonding": 3, "is_polar": false, "nearest_neighbours_Å": {"La–Mg": 3.44, "La–Y": 3.67}, "neighbours": {"La1": "8 Mg at 3.44 Å and 6 La (4 at 3.95 and 2 at 4.02 Å)", "La2": "8 Mg (4 at 3.44 and 4 at 3.45 Å) and 6 La (4 at 3.95, 1 at 4.02 and 1 at 4.03 Å)", "La3": "4 Mg at 3.44 Å, 4 Y at 3.67 Å and 5 La (4 at 3.95 and 1 at 4.03 Å)", "Y": "8 La at 3.67 Å and 4 Y at 3.95 Å", "Mg1": "8 La at 3.44 Å", "Mg2": "8 La (4 at 3.44 and 4 at 3.45 Å)"}, "shortest_distances_of_other_pairs_Å": {"Mg–Mg": 3.95}, "lowest_mixture_of_other_formulas": [{"formula": "LaMg", "space_group": "Pm-3m", "share_of_atoms": 0.733, "formation_energy_eV_per_atom": -0.125, "structure_is_from": "the Materials Project"}, {"formula": "La4Mg", "space_group": "I4/mmm", "share_of_atoms": 0.167, "formation_energy_eV_per_atom": -0.065, "structure_is_from": "the Materials Project"}, {"formula": "Y", "share_of_atoms": 0.1}], "energy_above_that_mixture_meV_per_atom": 18}, "structure": {"cell": {"a": 3.95, "c": 20.862}, "sites": [["La", "1a", 0, 0, 0], ["La", "2g", 0, 0, 0.1927], ["La", "2g", 0, 0, 0.3856], ["Y", "1d", 0.5, 0.5, 0.5], ["Mg", "2h", 0.5, 0.5, 0.0963], ["Mg", "2h", 0.5, 0.5, 0.2897]], "relaxed_in": "r²SCAN", "before_relaxation": {"source": "a calculated one from the Alexandria database", "space_group": "P4/mmm", "cell": {"a": 3.925, "c": 20.804}, "sites": [["La", "1a", 0, 0, 0], ["La", "2g", 0, 0, 0.1925], ["La", "2g", 0, 0, 0.385], ["Y", "1d", 0.5, 0.5, 0.5], ["Mg", "2h", 0.5, 0.5, 0.0963], ["Mg", "2h", 0.5, 0.5, 0.2893]]}}, "notes_on_the_results": {"notes": ["The relaxed crystal is itself among the listed phases, one from Alexandria.", "The magnetic order is undecided, since the lowest states are too close to rank with confidence. DFT often gives a metal weak moments that the real one lacks, so this one's may not be real."]}, "run_times": {"relaxation_and_ground_state": ["The learned potential PET-MAD, first guess at the structure, which DFT may not use (10 atoms): 12 s on 4 vCPUs (AMD EPYC).", "r²SCAN single point, 6 runs (10 atoms): from 12 s (98 k-points, light settings) to 44 s (162 k-points, spin-polarised, light settings) on 4 vCPUs (AMD EPYC), summing to 2.6 min.", "r²SCAN single point, 8 runs (spin-polarised): from 11 s (20 atoms, 49 k-points, light settings) to 88 s (40 atoms, 32 k-points, light settings) on 16 vCPUs (AMD EPYC), summing to 4.2 min.", "r²SCAN relaxation (10 atoms, 128 k-points, spin-polarised, 5 steps): 31 s on 16 vCPUs (AMD EPYC).", "r²SCAN single point with band energies (10 atoms, 324 k-points, bands at 96 k-points, spin-polarised): 34 s on 16 vCPUs (AMD EPYC).", "Together these used 95 vCPU-minutes."]}}